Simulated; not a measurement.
{"series": "Guests put into the same voids of amorphous Ta₂N, in which only the guest changes", "guest": "Ti", "host": "amorphous Ta₂N", "what": "One extra Ti atom, put in turn into each cell's roomiest void and the roomiest that lies 4.5 Å or more from that, and the lowest way that was found out of the place in which it comes to rest. That can be the site of a host atom, which it has pushed away. These are single hops, often uphill or with neighbours moving too, and not a path across the film.", "method": "Plane-wave PAW DFT in our DFT code, in neutral cells at the host's own lattice, with a Gaussian smearing of 0.1 eV and no vibrational terms. r²SCAN relaxed the atoms to about 0.025 eV/Å, and ran climbing-image elastic bands to 0.06, at the one k-point (¼, ¼, ¼) and without the program's default test that a top has only one unstable direction. Its energies are single points with a search for lower electronic states, on a shifted 2×2×2 mesh, with a smooth cutoff centred on 510 eV, and are extrapolated to no smearing. PBEsol and RPBE have the same structures, scaled to the host's volume in that functional, with no relaxation or search of their own, so a very low barrier can come out negative. They start from r²SCAN's state, or for a foreign guest from V to Ni afresh, with a moment on it.", "search": "The learned potential PET-MAD-S 1.6 let the guest fall, up to six times, to any lower state that it found within 2 Å or behind a barrier under 0.3 eV. It then pulled it in up to 16 directions until it rested in a well 2 Å or more away, and relaxed up to six of those paths. r²SCAN ran up to four of the lowest. From r²SCAN's start, another learned potential then made bands to up to 32 points around the guest, and r²SCAN ran up to three of the lowest. Where r²SCAN met a lower start, both searches proposed again from there, for up to six rounds in all. r²SCAN's lowest band from the last start that moves the guest 1.8 Å or more is given, with any that ends in a well preferred. In 1 of the voids a like guest's result pointed to a much lower path or site, so its path, or its whole structure with this guest in its place, was tried too, with more rounds from any lower start. ", "definitions": "The solution energy is the cell's with the guest, less the host's and that of an atom of the guest's element. Where the host relaxed to a lower state once the guest was taken out, that state is the reference (host_settled_by_eV). The barrier is the path's top over its start, and the top over the element is the sum of those two. Any settling of the glass along the path counts in its top and end. An element's reference is its crystal, relaxed in each functional: hexagonal close-packed Ti. A rate is (kT/h) exp(−barrier/kT), with that prefactor assumed, for a guest that is already at the start. It ignores the hop back, and so is no rate of diffusion. Neighbours lie within 0.45 Å of the sum of the two covalent radii. Charges and volumes are Bader's, and are null where the program warned of unstable basins at or beside the guest, and for Be, whose charges proved erratic. Moments are Hirshfeld's, and in a host that is otherwise no magnet a small one on the cell alone may be an artefact. atoms_near lists those within 3.6 Å of the guest, by their x, y and z from it in Å. band is at the one k-point, and gives each image's distance of the guest from its start in Å, and its energy in eV. Of the other bands, an unfinished one was usually stopped as too high, so its top is no saddle, and one to no well ends under 0.05 eV below its top. band's_warnings are the program's own codes. estimated_change_at_a_relaxed_volume_eV comes from the pressures and the bulk modulus, and isn't included in any value.", "lab_check": "This missed its check. It rests on three loose measurements of Cu's activation energy, with a mark of 25% on average. The last probably includes the energy of solution, and our mean top over the element is 58% under it. We found no value that we could use for amorphous Ta–N, Ta–Si–N, Ti–Si–N, W–N or a carbide. In 32 scored cases in metallic glasses the same barrier was on average 53% off, and too low in all. So these single hops' barriers and rates shouldn't be taken for those of long-range diffusion. No solution energy was checked.", "known_errors": "Sites differ, so in nitrides and carbides a case's mean solution energy has a standard error of about 0.24 eV (34% of its typical size), and its mean barrier one of 0.23 eV (18%). In other hosts those are 0.16 eV (26%) and 0.18 eV (16%). A missed path leaves a barrier too high, and a missed site leaves a solution energy too high and usually its barrier too low. A settling of the glass that no run exposed counts as binding, and leaves a solution energy too low. The later rounds of the search lowered the first round's top by over 0.1 eV in 161 of 791 voids. In 5% of hops the motion across the top is chiefly the host's, so the barrier of the guest's own step may differ. In 15 cases, a search twice as hard from another seed moved 90 solution energies by a mean of 0.24 eV (31% of their mean size): 22 down and 14 up by over 0.1 eV, and at worst by 2.0. It moved 88 barriers by a mean of 0.29 eV (22% of their mean size): 22 down and 24 up by over 0.1 eV, and at worst by 2.5. It moved those 15 cases' mean barriers by a mean of 0.16 eV (12% of their mean size). Going from the one k-point to the mesh moved 1309 barriers of voids and vacancies by a mean of 0.05 eV (5% of their mean size), and a 3×3×3 mesh then moved 16 voids' barriers by a mean of 0.02 eV (1% of their mean size). VASP's r²SCAN, on the same structures, differed from 23 barriers by a mean of 0.005 eV (0.5% of their mean size). The test of a top's order left 13 voids' barriers unchanged, 12 of them in metallic glasses. Three more, in trial cells of nitrides, gave no comparison, as the repeat found a lower start. No larger cell was tried.", "the_host": {"cells": "3 periodic cells with no surface, chosen from four or five for a low energy and no strong Bragg peak, though so small a cell can be partly ordered or demixed. Learned potentials quenched them from the melt (NEP89, under 1 GPa, at about 600 K/ps; PET-MAD-S 1.6 at about 3000 K/ps), with springs to keep hot anions from pairing. The learned PET-MAD-S 1.6 annealed each briefly and kept whichever of 460 or more local disturbances, swaps of unlike atoms among them, lowered it, and r²SCAN relaxed it to about zero stress. Such a glass can still settle further, and a deposited film can be more porous, less pure or crystalline.", "atoms_in_a_cell": {"N": 36, "Ta": 72}, "in_r²SCAN_without_spin": {"density_g_cm3": 14.87, "one_cell's_rough_bulk_modulus_GPa": 240, "states_at_the_Fermi_level_per_eV_and_atom": 0.42, "mean_Bader_charges_e": {"N": -1.76, "Ta": 0.88}}}, "over_the_voids": {"solution_energy_eV": {"count": 6, "mean": {"r²SCAN": -1.0, "PBEsol": -1.24, "RPBE": -0.86}, "r²SCAN's_range": [-2.75], "r²SCAN's_standard_error": 0.45, "methods'_agreement_beyond_0.05_eV": {"on_each_member's_sign": {"agree": 4, "disagree": 0, "too_close_to_tell": 2}, "on_each_pair's_order": {"agree": 13, "disagree": 1, "too_close_to_tell": 1}}}, "barrier_eV": {"count": 6, "mean": {"r²SCAN": 1.62, "PBEsol": 1.64, "RPBE": 1.42}, "r²SCAN's_range": [1.04, 2.18], "r²SCAN's_standard_error": 0.2, "methods'_agreement_beyond_0.05_eV": {"on_each_member's_sign": {"agree": 6, "disagree": 0}, "on_each_pair's_order": {"agree": 12, "disagree": 0, "too_close_to_tell": 3}}}, "top_over_the_element_eV": {"count": 6, "mean": {"r²SCAN": 0.62, "PBEsol": 0.4, "RPBE": 0.56}, "r²SCAN's_range": [-0.66, 1.89], "r²SCAN's_standard_error": 0.4, "methods'_agreement_beyond_0.05_eV": {"on_each_member's_sign": {"agree": 6, "disagree": 0}, "on_each_pair's_order": {"agree": 11, "disagree": 1, "too_close_to_tell": 3}}}}, "voids": [{"cell": 1, "solution_energy_eV": {"r²SCAN": -1.96, "PBEsol": -2.39, "RPBE": -1.86}, "barrier_eV": {"r²SCAN": 1.5, "PBEsol": 1.78, "RPBE": 1.26}, "top_over_the_element_eV": {"PBEsol": -0.61, "RPBE": -0.59}, "end_over_start_eV": {"PBEsol": 1.72, "RPBE": 1.18}, "log10_of_the_hop's_rate_per_s": {"100 °C": {"r²SCAN": -7.3, "PBEsol": -11.1, "RPBE": -4.2, "spread": 6.9}, "400 °C": {"r²SCAN": 2.0, "PBEsol": -0.2, "RPBE": 3.7, "spread": 3.9}}, "in_r²SCAN": {"start's_distance_from_the_void_Å": 0.9, "at_the_start": {"neighbours": {"N": {"count": 3, "shortest_Å": 2.09, "mean_Å": 2.15}, "Ta": {"count": 12, "shortest_Å": 2.85, "mean_Å": 3.16}}, "charge_e": 1.32, "volume_Å³": 10.6, "moment_μB": 0.0, "atoms_near": "N -0.80 1.93 0.12; N 0.17 0.18 -2.13; N -0.96 -1.57 1.25; Ta 2.26 0.74 -1.56; Ta 0.54 -0.88 2.67; Ta -0.89 1.99 -1.88; Ta -0.69 1.80 2.16; Ta -2.39 -1.58 -0.46; Ta 0.63 -1.88 -2.19; Ta 2.11 1.50 1.48; Ta -0.05 -3.18 0.17; N -3.42 0.04 0.29; Ta -2.63 -0.59 2.26; Ta 2.72 -2.22 -0.49"}, "host_atoms_displaced_over_1_Å_at_the_start": {"N": 3, "Ta": 1}, "rise_in_the_cell's_pressure_on_insertion_GPa": 1.77, "estimated_change_at_a_relaxed_volume_eV": {"solution_energy": -0.06, "barrier": -0.11}, "at_the_top": {"neighbours": {"N": {"count": 4, "shortest_Å": 2.0, "mean_Å": 2.09}, "Ta": {"count": 10, "shortest_Å": 2.83, "mean_Å": 3.11}}, "charge_e": 1.59, "volume_Å³": 9.4, "moment_μB": 0.0, "atoms_near": "N 0.86 -1.00 1.50; N 1.39 1.40 0.36; N -1.42 -0.63 -1.28; N -1.74 1.32 0.85; Ta 1.20 0.97 2.37; Ta -2.32 1.31 -1.08; Ta 2.00 -0.50 -2.01; Ta -0.25 2.89 0.65; Ta -0.57 -2.58 -1.42; Ta 1.67 -2.49 0.30; Ta -0.44 -0.10 -3.11; Ta -0.62 -1.55 2.87; Ta -1.76 1.08 2.83; Ta 3.48 0.39 0.55"}, "moving_most_across_the_top": "the guest", "at_the_end": {"neighbours": {"N": {"count": 4, "shortest_Å": 2.03, "mean_Å": 2.18}, "Ta": {"count": 11, "shortest_Å": 2.76, "mean_Å": 3.14}}, "charge_e": 1.47, "volume_Å³": 9.9, "moment_μB": 0.0}, "jump_Å": 1.96, "neighbours_left_behind": 6, "other_atoms_that_moved_over_1_Å": ["Ta 1.8", "N 1.6"], "band": [[0.0, 0.0], [0.1, 0.32], [0.1, 0.34], [0.1, 0.3], [0.1, 0.62], [0.2, 0.95], [0.2, 0.73], [0.5, 0.85], [1.1, 1.02], [1.6, 1.44], [2.0, 1.33]], "other_bands'_tops_eV": ["2.67", "2.67", "5.34 (unfinished)", "5.52 (unfinished)", "6.31 (unfinished)"], "moved_with_spin": false, "rise_in_the_cell's_pressure_from_start_to_top_GPa": 1.18}}, {"cell": 1, "solution_energy_eV": {"r²SCAN": -0.82, "PBEsol": -1.11, "RPBE": -0.69}, "barrier_eV": {"r²SCAN": 1.83, "PBEsol": 1.74, "RPBE": 1.68}, "top_over_the_element_eV": {"PBEsol": 0.63, "RPBE": 0.99}, "end_over_start_eV": {"r²SCAN": 0.17, "PBEsol": 0.48, "RPBE": 0.17}, "log10_of_the_hop's_rate_per_s": {"100 °C": {"r²SCAN": -11.8, "PBEsol": -10.6, "RPBE": -9.8, "spread": 2.0}, "400 °C": {"r²SCAN": -0.5, "PBEsol": 0.1, "RPBE": 0.6, "spread": 1.1}}, "in_r²SCAN": {"start's_distance_from_the_void_Å": 0.3, "at_the_start": {"neighbours": {"N": {"count": 3, "shortest_Å": 2.04, "mean_Å": 2.14}, "Ta": {"count": 11, "shortest_Å": 2.66, "mean_Å": 3.03}}, "charge_e": 1.19, "volume_Å³": 10.3, "moment_μB": 0.0, "atoms_near": "N -0.20 1.31 -1.55; N -1.25 -1.15 -1.35; N -0.79 -0.64 1.94; Ta 1.43 -1.71 1.45; Ta -2.29 -1.29 0.40; Ta 2.04 1.40 -1.31; Ta 0.04 -0.34 -2.80; Ta -0.91 2.68 -0.16; Ta 0.62 0.70 2.73; Ta 2.54 -1.54 -1.06; Ta -0.14 -2.98 -1.10; Ta -2.45 0.56 -1.95; N 3.03 1.59 0.55; Ta 1.45 2.98 1.14; N 1.14 -2.18 -2.55; N 2.45 -0.29 2.59"}, "host_atoms_displaced_over_1_Å_at_the_start": {}, "rise_in_the_cell's_pressure_on_insertion_GPa": 1.32, "estimated_change_at_a_relaxed_volume_eV": {"solution_energy": -0.04, "barrier": -0.03}, "at_the_top": {"neighbours": {"N": {"count": 2, "shortest_Å": 1.91, "mean_Å": 1.94}, "Ta": {"count": 10, "shortest_Å": 2.45, "mean_Å": 3.03}}, "charge_e": 1.02, "volume_Å³": 10.9, "moment_μB": 0.0}, "moving_most_across_the_top": "the guest", "at_the_end": {"neighbours": {"N": {"count": 3, "shortest_Å": 1.96, "mean_Å": 2.06}, "Ta": {"count": 10, "shortest_Å": 2.48, "mean_Å": 2.92}}, "charge_e": 1.14, "volume_Å³": 9.7, "moment_μB": 0.0}, "jump_Å": 3.19, "neighbours_left_behind": 10, "other_atoms_that_moved_over_1_Å": [], "band": [[0.0, 0.0], [0.7, 1.3], [1.3, 1.2], [1.9, 1.78], [2.7, 0.57], [3.0, 0.07], [3.1, -0.06], [3.2, 0.07], [3.1, 0.26], [3.1, 0.14], [3.2, 0.02]], "band's_warnings": ["neb_end_point"], "other_bands'_tops_eV": ["1.78", "3.11 (unfinished)", "4.00 (unfinished)"], "moved_with_spin": false, "rise_in_the_cell's_pressure_from_start_to_top_GPa": 0.53}}, {"cell": 2, "solution_energy_eV": {"r²SCAN": -0.11, "PBEsol": -0.04, "RPBE": -0.01}, "barrier_eV": {"r²SCAN": 1.04, "PBEsol": 0.85, "RPBE": 0.87}, "top_over_the_element_eV": {"r²SCAN": 0.92, "PBEsol": 0.81, "RPBE": 0.86}, "end_over_start_eV": {"r²SCAN": 0.89, "PBEsol": 0.81, "RPBE": 0.76}, "log10_of_the_hop's_rate_per_s": {"100 °C": {"r²SCAN": -1.1, "PBEsol": 1.4, "RPBE": 1.2, "spread": 2.5}, "400 °C": {"r²SCAN": 5.4, "PBEsol": 6.8, "RPBE": 6.6, "spread": 1.4}}, "in_r²SCAN": {"start's_distance_from_the_void_Å": 4.5, "at_the_start": {"neighbours": {"N": {"count": 4, "shortest_Å": 1.96, "mean_Å": 2.08}, "Ta": {"count": 10, "shortest_Å": 2.5, "mean_Å": 3.06}}, "charge_e": 1.47, "volume_Å³": 8.9, "moment_μB": 0.0, "atoms_near": "N 0.94 -1.43 0.95; N 1.15 1.68 -0.08; N -2.14 -0.08 0.24; N -0.37 0.04 -2.16; Ta -1.67 -1.36 -1.27; Ta 1.61 0.76 1.83; Ta 1.35 -1.27 -2.18; Ta 0.19 2.13 -1.97; Ta -0.22 2.83 1.11; Ta -2.40 1.33 1.60; Ta 2.99 0.74 -0.91; N 0.51 -0.20 3.22; Ta 0.38 -3.25 -0.08; N -1.87 -2.79 0.31; N 1.91 0.97 -2.78; N -0.34 -2.80 -2.10; Ta 2.93 -1.93 0.32; N -2.10 2.07 -1.99; Ta -2.46 -1.53 2.08"}, "host_atoms_displaced_over_1_Å_at_the_start": {"N": 2}, "rise_in_the_cell's_pressure_on_insertion_GPa": 3.13, "estimated_change_at_a_relaxed_volume_eV": {"solution_energy": -0.19, "barrier": -0.06}, "at_the_top": {"neighbours": {"N": {"count": 4, "shortest_Å": 2.03, "mean_Å": 2.15}, "Ta": {"count": 10, "shortest_Å": 2.45, "mean_Å": 3.07}}, "charge_e": 1.36, "volume_Å³": 9.8, "moment_μB": 0.0}, "moving_most_across_the_top": "the guest", "at_the_end": {"neighbours": {"N": {"count": 4, "shortest_Å": 2.04, "mean_Å": 2.29}, "Ta": {"count": 11, "shortest_Å": 2.47, "mean_Å": 3.07}}, "charge_e": 1.23, "volume_Å³": 9.9, "moment_μB": 0.0}, "jump_Å": 3.12, "neighbours_left_behind": 8, "other_atoms_that_moved_over_1_Å": ["N 1.1"], "band": [[0.0, 0.0], [0.5, 0.7], [1.3, 0.48], [1.6, 0.3], [1.6, 0.38], [1.6, 0.58], [1.7, 0.8], [1.7, 0.53], [1.9, 0.73], [2.6, 1.11], [3.1, 0.91]], "other_bands'_tops_eV": ["1.11", "1.96 (unfinished)", "2.01 (unfinished)", "2.01 (unfinished)", "2.07 (unfinished)", "3.15 (unfinished)"], "moved_with_spin": false, "rise_in_the_cell's_pressure_from_start_to_top_GPa": 0.46}}, {"cell": 2, "solution_energy_eV": {"r²SCAN": -0.29, "PBEsol": -0.5, "RPBE": -0.19}, "barrier_eV": {"r²SCAN": 2.18, "PBEsol": 2.12, "RPBE": 1.98}, "top_over_the_element_eV": {"r²SCAN": 1.89, "PBEsol": 1.62, "RPBE": 1.79}, "end_over_start_eV": {"r²SCAN": 0.8, "PBEsol": 0.94, "RPBE": 0.75}, "log10_of_the_hop's_rate_per_s": {"100 °C": {"r²SCAN": -16.6, "PBEsol": -15.7, "RPBE": -13.9, "spread": 2.7}, "400 °C": {"r²SCAN": -3.2, "PBEsol": -2.7, "RPBE": -1.7, "spread": 1.5}}, "in_r²SCAN": {"start's_distance_from_the_void_Å": 0.3, "at_the_start": {"neighbours": {"N": {"count": 3, "shortest_Å": 1.91, "mean_Å": 1.99}, "Ta": {"count": 9, "shortest_Å": 2.59, "mean_Å": 2.87}}, "charge_e": 1.28, "volume_Å³": 9.2, "moment_μB": 0.0}, "host_atoms_displaced_over_1_Å_at_the_start": {}, "rise_in_the_cell's_pressure_on_insertion_GPa": 2.17, "estimated_change_at_a_relaxed_volume_eV": {"solution_energy": -0.09, "barrier": -0.06}, "at_the_top": {"neighbours": {"N": {"count": 4, "shortest_Å": 1.95, "mean_Å": 2.07}, "Ta": {"count": 10, "shortest_Å": 2.67, "mean_Å": 3.1}}, "charge_e": 1.56, "volume_Å³": 9.0, "moment_μB": 0.0, "atoms_near": "N 0.84 1.70 -0.44; N 0.18 -1.64 -1.09; N -0.12 -0.23 1.97; N -2.38 0.04 0.00; Ta -1.69 -1.02 -1.80; Ta 1.33 1.39 1.98; Ta -2.09 -1.03 1.68; Ta -0.07 1.68 -2.40; Ta 2.07 -2.16 -0.41; N 2.59 -0.53 -1.75; Ta 1.31 -1.69 2.37; N -1.91 2.48 -0.78; Ta 3.13 0.82 -0.27; Ta -2.39 1.86 1.28; N -0.12 -3.09 1.39; Ta 1.13 -1.18 -3.03; Ta -0.45 3.52 0.14"}, "moving_most_across_the_top": "Ta, 2.9 Å from the guest", "at_the_end": {"neighbours": {"N": {"count": 4, "shortest_Å": 1.94, "mean_Å": 2.0}, "Ta": {"count": 10, "shortest_Å": 2.8, "mean_Å": 3.11}}, "charge_e": 1.66, "volume_Å³": 8.7, "moment_μB": 0.0}, "jump_Å": 2.49, "neighbours_left_behind": 7, "other_atoms_that_moved_over_1_Å": ["Ta 2.3", "Ta 1.7", "N 1.4"], "band": [[0.0, 0.0], [0.1, 0.71], [0.3, 0.18], [0.8, 0.61], [1.1, 1.38], [1.2, 2.05], [1.4, 1.72], [1.6, 1.05], [1.6, 1.12], [2.0, 1.41], [2.5, 0.62]], "other_bands'_tops_eV": ["2.44", "3.60 (unfinished)", "3.76 (unfinished)", "3.76 (unfinished)"], "moved_with_spin": false, "rise_in_the_cell's_pressure_from_start_to_top_GPa": 0.64}}, {"cell": 3, "doubts": ["Some of these results are doubtful; see the notes after them."], "solution_energy_eV": {"r²SCAN": -2.75, "PBEsol": -2.88, "RPBE": -2.43}, "barrier_eV": {"r²SCAN": 2.1, "PBEsol": 2.08, "RPBE": 1.81}, "top_over_the_element_eV": {"r²SCAN": -0.66, "PBEsol": -0.81, "RPBE": -0.62}, "end_over_start_eV": {"r²SCAN": 1.09, "PBEsol": 1.17, "RPBE": 0.81}, "log10_of_the_hop's_rate_per_s": {"100 °C": {"r²SCAN": -15.4, "PBEsol": -15.1, "RPBE": -11.5, "spread": 3.9}, "400 °C": {"r²SCAN": -2.5, "PBEsol": -2.4, "RPBE": -0.4, "spread": 2.1}}, "host_settled_by_eV": {"r²SCAN": 1.31}, "in_r²SCAN": {"start's_distance_from_the_void_Å": 0.2, "at_the_start": {"neighbours": {"N": {"count": 3, "shortest_Å": 2.01, "mean_Å": 2.06}, "Ta": {"count": 11, "shortest_Å": 2.73, "mean_Å": 3.02}}, "charge_e": 1.3, "volume_Å³": 9.9, "moment_μB": 0.0, "atoms_near": "N 1.42 -0.82 1.16; N 1.37 1.26 -0.92; N -1.54 1.22 -0.74; Ta -0.82 -2.38 -1.06; Ta -1.51 2.03 1.17; Ta 1.14 -0.25 -2.67; Ta 2.89 0.44 0.18; Ta 0.24 0.04 2.96; Ta -1.91 -0.08 -2.28; Ta -0.12 2.28 -1.93; Ta 0.06 -2.42 1.77; Ta -2.60 -1.26 1.09; N 0.33 2.29 2.12; Ta 2.17 -2.37 -0.41; N 0.99 -2.47 -2.18; Ta 1.51 3.21 0.22"}, "host_atoms_displaced_over_1_Å_at_the_start": {"N": 1}, "rise_in_the_cell's_pressure_on_insertion_GPa": 0.84, "estimated_change_at_a_relaxed_volume_eV": {"solution_energy": -0.03, "barrier": -0.07}, "at_the_top": {"neighbours": {"N": {"count": 2, "shortest_Å": 1.98, "mean_Å": 2.02}, "Ta": {"count": 8, "shortest_Å": 2.52, "mean_Å": 2.98}}, "charge_e": 1.21, "volume_Å³": 11.1, "moment_μB": 0.0, "atoms_near": "N -0.23 1.46 -1.31; N -1.60 0.96 0.88; Ta -0.03 2.44 0.63; Ta 0.27 -2.16 -1.54; N 2.72 -0.67 0.57; Ta 1.35 -2.16 1.31; Ta -2.06 -1.81 0.90; Ta -0.56 0.15 -2.92; Ta 1.73 0.30 2.43; Ta -1.40 0.72 2.86; N -3.38 -0.72 -0.20; N 2.75 1.53 -1.44; N -1.54 -3.03 -0.83; N 1.76 2.57 1.61"}, "moving_most_across_the_top": "the guest", "at_the_end": {"neighbours": {"N": {"count": 3, "shortest_Å": 1.91, "mean_Å": 1.96}, "Ta": {"count": 10, "shortest_Å": 2.74, "mean_Å": 3.06}}, "charge_e": 1.41, "volume_Å³": 10.0, "moment_μB": 0.0}, "jump_Å": 2.93, "neighbours_left_behind": 9, "other_atoms_that_moved_over_1_Å": ["Ta 1.4"], "band": [[0.0, 0.0], [0.0, 0.3], [0.0, 0.5], [0.5, 1.25], [1.1, 1.88], [1.5, 2.23], [1.8, 2.07], [2.3, 1.68], [2.6, 1.54], [2.9, 1.3], [2.9, 1.16]], "other_bands'_tops_eV": ["2.23", "4.90 (unfinished)", "5.82 (unfinished)"], "moved_with_spin": false, "rise_in_the_cell's_pressure_from_start_to_top_GPa": 0.96}, "notes_on_the_results": {"doubts": ["The host settled by 1.3 eV around this guest, so its cell is no longer quite the one that other guests met."]}}, {"cell": 3, "barrier_eV": {"PBEsol": 1.27, "RPBE": 0.9}, "end_over_start_eV": {"PBEsol": -0.3, "RPBE": -0.8}, "log10_of_the_hop's_rate_per_s": {"100 °C": {"r²SCAN": -1.5, "PBEsol": -4.3, "RPBE": 0.8, "spread": 5.1}, "400 °C": {"r²SCAN": 5.2, "PBEsol": 3.6, "RPBE": 6.4, "spread": 2.8}}, "host_settled_by_eV": {"r²SCAN": 0.02}, "in_r²SCAN": {"start's_distance_from_the_void_Å": 0.6, "at_the_start": {"neighbours": {"N": {"count": 5, "shortest_Å": 2.07, "mean_Å": 2.15}, "Ta": {"count": 9, "shortest_Å": 2.61, "mean_Å": 2.93}}, "charge_e": 1.48, "volume_Å³": 8.6, "moment_μB": 0.0}, "host_atoms_displaced_over_1_Å_at_the_start": {"Ta": 1}, "rise_in_the_cell's_pressure_on_insertion_GPa": 1.17, "estimated_change_at_a_relaxed_volume_eV": {"solution_energy": -0.07, "barrier": -0.11}, "at_the_top": {"neighbours": {"N": {"count": 3, "shortest_Å": 1.93, "mean_Å": 2.06}, "Ta": {"count": 9, "shortest_Å": 2.65, "mean_Å": 2.94}}, "charge_e": 1.28, "volume_Å³": 9.9, "moment_μB": 0.0}, "moving_most_across_the_top": "the guest", "at_the_end": {"neighbours": {"N": {"count": 4, "shortest_Å": 1.98, "mean_Å": 2.12}, "Ta": {"count": 12, "shortest_Å": 2.61, "mean_Å": 3.14}}, "charge_e": 1.38, "volume_Å³": 9.7, "moment_μB": 0.0}, "jump_Å": 2.15, "neighbours_left_behind": 6, "other_atoms_that_moved_over_1_Å": ["Ta 1.3", "Ta 1.1"], "band": [[0.0, 0.0], [0.2, 0.17], [0.3, 0.37], [0.7, 0.87], [1.0, 1.03], [1.6, 0.4], [2.1, -0.37], [2.1, -0.62], [2.1, -0.5], [2.1, -0.5], [2.1, -0.63]], "other_bands'_tops_eV": ["1.52 (unfinished)", "2.73 (unfinished)", "2.73 (unfinished)", "2.74 (unfinished)"], "moved_with_spin": false, "rise_in_the_cell's_pressure_from_start_to_top_GPa": 1.01}}], "run_times": ["a search for paths on the learned potential PET-MAD-S 1.6 (109 atoms): 4,853 s on 16 vCPUs (AMD EPYC).", "r²SCAN relaxations and elastic bands in our DFT code, for a guest in a void, 16 runs (109 atoms): 27 to 111 s each on one H200.", "searches for saddles and their ends with a learned potential, and not DFT, 8 runs (109 atoms): 23 to 133 s each on one shared H100.", "a search for paths on the learned potential PET-MAD-S 1.6, 4 runs (109 atoms): 1,238 to 2,121 s each on 4 vCPUs (AMD EPYC, Intel Xeon).", "r²SCAN relaxations and elastic bands in our DFT code, for a guest in a void, 4 runs (109 atoms): 54 to 75 s each on one H100.", "searches for lower electronic states, and single points in r²SCAN, PBEsol and RPBE, in our DFT code, 2 runs (108 to 109 atoms): 56 to 170 s each on one H100.", "searches for lower electronic states, and single points in r²SCAN, PBEsol and RPBE, in our DFT code, 9 runs (108 to 109 atoms): 48 to 158 s each on one H200.", "r²SCAN relaxation of an element's crystal in our DFT code (2 atoms): 12 s on 8 vCPUs (AMD EPYC).", "PBEsol relaxation of an element's crystal in our DFT code (2 atoms): 8 s on 8 vCPUs (AMD EPYC).", "RPBE relaxation of an element's crystal in our DFT code (2 atoms): 8 s on 8 vCPUs (AMD EPYC)."]}